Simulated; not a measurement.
{"formula": "La10S19", "space_group": "P4_2/n", "property": "relaxed structure and formation energy", "method": {"name": "r²SCAN", "program": "dft", "known_error": "On compounds other than oxides and halides in our tests, it missed measured formation enthalpies by 0.06 eV per atom and volumes by 1.6% on average. Its competing phases and elements may have used any of our builds. Put on one zero, their energies agreed within 0.13 meV per atom in nine of ten, but about one magnetic run in fifty ended in another state."}, "notes": ["A learned potential took the relaxation's first steps, and DFT finished it. No distortion of lower symmetry was looked for, except any that an order of spins or orbitals brings, so the crystal may be unstable against one.", "The hull is built from a list of measured and predicted phases of these elements, in the same method. Most of those were relaxed by a learned potential and then loosely by DFT, which in a few left the potential's cell as it was.", "A label such as La1 counts that element's sites, in the structure's order.", "The formation energy is relative to double hcp La and orthorhombic S₈.", "Our list of phases has no other structure of this formula, so none was compared."], "values": {"formation_energy_eV_per_atom": -2.214, "energy_above_hull_meV_per_atom": 0, "cohesive_energy_eV_per_atom": 5.51, "band_gap_eV": 0.98, "gap_is_direct": true, "least_direct_gap_eV": 0.98, "density_g_per_cm3": 4.82, "volume_Å3_per_atom": 23.73, "magnetic_order": "none", "dimensions_of_bonding": 3, "is_polar": false, "nearest_neighbours_Å": {"S–S": 2.13, "La–S": 2.9}, "neighbours": {"La1": "9 S at 2.95 to 3.05 Å", "La2": "9 S at 2.96 to 3.24 Å", "La3": "8 S at 2.90 to 3.19 Å and 4 La (1 at 4.03, 1 at 4.05 and 2 at 4.10 Å)", "S1": "4 La at 2.97 Å", "S2 and S4": "5 La at 2.90 to 3.08 Å", "S3 and S6": "1 S at 2.13 Å and 4 La at 2.93 to 3.24 Å", "S5": "5 La at 2.91 to 3.05 Å"}, "lowest_mixture_of_other_formulas": [{"formula": "LaS2", "space_group": "Pnma", "share_of_atoms": 0.828, "formation_energy_eV_per_atom": -2.15, "structure_is_from": "the Materials Project"}, {"formula": "La2S3", "space_group": "Pnma", "share_of_atoms": 0.172, "formation_energy_eV_per_atom": -2.517, "structure_is_from": "the Materials Project"}], "energy_above_that_mixture_meV_per_atom": 0}, "structure": {"origin_choice": 2, "cell": {"a": 9.164, "c": 16.39}, "sites": [["La", "4e", 0.75, 0.25, 0.113], ["La", "8g", 0.041, 0.1519, 0.3769], ["La", "8g", 0.0562, 0.1465, 0.8986], ["S", "2a", 0.25, 0.25, 0.25], ["S", "4e", 0.75, 0.25, 0.4329], ["S", "8g", 0.0299, 0.6998, 0.2511], ["S", "8g", 0.0485, 0.1509, 0.0754], ["S", "8g", 0.0537, 0.148, 0.5619], ["S", "8g", 0.0822, 0.6098, 0.75]], "relaxed_in": "r²SCAN", "before_relaxation": {"source": "a calculated one from the Materials Project", "space_group": "P4_2/n", "origin_choice": 2, "cell": {"a": 9.158, "c": 16.373}, "sites": [["La", "4e", 0.75, 0.25, 0.113], ["La", "8g", 0.0411, 0.152, 0.377], ["La", "8g", 0.0562, 0.1466, 0.8985], ["S", "2a", 0.25, 0.25, 0.25], ["S", "4e", 0.75, 0.25, 0.433], ["S", "8g", 0.0302, 0.6999, 0.2511], ["S", "8g", 0.0486, 0.151, 0.0754], ["S", "8g", 0.0537, 0.1479, 0.5621], ["S", "8g", 0.0828, 0.6096, 0.75]]}}, "notes_on_the_results": {"notes": ["Through their 9 S, La1 and La2 each share faces with 4 La, edges with 8 La, and corners with 4 La. Through its 8 S, La3 shares faces with 3 La, edges with 7 La, and corners with 6 La.", "The relaxed crystal is itself among the listed phases, one from the Materials Project, and the Materials Project or the COD lists a sample in its space group.", "No moments survive from a start with parallel spins.", "The band gap is direct, at Γ.", "At its size, the gap in r²SCAN is typically 20 to 40% too narrow, by our tests, and can be under half the real one."]}, "run_times": {"relaxation_and_ground_state": ["The learned potential PET-MAD, first guess at the structure, which DFT may not use (58 atoms): 12 s on 4 vCPUs (Intel Xeon).", "r²SCAN single point, 3 runs (58 atoms): from 28 s (32 k-points) to 39 s (36 k-points) on 16 vCPUs (AMD EPYC), summing to 96 s.", "r²SCAN relaxation (58 atoms, 18 k-points, 7 steps): 32 s on 16 vCPUs (AMD EPYC).", "r²SCAN single point with band energies, 2 runs (58 atoms, 18 k-points): 24 s (bands at 3 k-points) and 66 s (bands at 34 k-points) on 16 vCPUs (AMD EPYC).", "Together these used 59 vCPU-minutes."]}}